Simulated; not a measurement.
{"formula": "BaGaF6", "space_group": "R-3m", "property": "plasma frequency and Fermi velocity", "method": {"name": "r²SCAN", "program": "The DFT code and BoltzTraP2 26.3.1", "known_error": "In our tests on 28 metals, its plasma frequencies missed the measured ones by 13% in the median and were mostly too high, most of all in the magnets Fe and FeSn, at 1.7 and 2.6 times the measured."}, "notes": ["BoltzTraP2 interpolated the bands from 568 irreducible k-points. The sums over the Fermi surface are at 300 K, without spin–orbit coupling. The plasma frequency is Drude's, unscreened. All electrons are taken to have one mean free path λ, which isn't calculated. Correlations that make electrons heavier are left out.", "These are the figures of the magnetic order that is given, and can change much with that order.", "The remaining notes are on the crystal's structure and ground state.", "r²SCAN can give a metal moments that are too large, or that the real one lacks, and can choose the wrong order."], "caution": "The crystal's structure or ground state is in some doubt; see the notes after the results.", "structure": {"cell": {"a": 7.328, "c": 7.281}, "sites": [["Ba", "3a", 0, 0, 0], ["Ga", "3b", 0, 0, 0.5], ["F", "18h", 0.1175, 0.8825, 0.6585]], "relaxed_in": "r²SCAN", "starting_structure": "a calculated one from the Alexandria database"}, "values": {"plasma_frequency_eV": 0.84, "rms_fermi_velocity_1e5_m_per_s": 0.85, "resistivity_times_mean_free_path_1e-16_ohm_m2": 75.3, "lowest_plasma_frequency_eV": 0.34, "highest_plasma_frequency_eV": 1.0, "resistivity_times_mean_free_path_along_best_axis_1e-16_ohm_m2": 54.5, "resistivity_times_mean_free_path_along_worst_axis_1e-16_ohm_m2": 316, "spin_polarisation_of_current_percent": -100}, "ground_state": {"method": "r²SCAN", "program": "dft", "energy_above_hull_meV_per_atom": 96, "magnetic_order": "ferromagnetic", "kind_of_order_is_decided_in_this_method": false}, "notes_on_the_results": {"notes": ["The plasma frequency is 1.00 eV in the ab plane and 0.34 along c, with a root mean square of 0.84.", "The resistivity times λ is 54.5 × 10⁻¹⁶ Ω m² in the ab plane and 316 along c, with a harmonic mean of 75.3.", "The mean plasma frequency is 0.00 eV for the majority spin and 0.84 eV for the minority spin, which add in squares. In these sums the two spins have 0.00 and 0.53 states per eV and atom. With one relaxation time, the current's spin polarisation is 100%, in favour of the minority spin.", "The remaining notes are on the crystal's structure and ground state.", "The magnetic order is undecided, since the lowest states are too close to rank with confidence.", "The crystal's carriers and moments are those of holes in its anions' p bands. A functional without exact exchange spreads such holes too far, and so can a hybrid on the same symmetric structure. A real crystal would probably trap them, on single anions or in bonds between two, and not be a magnetic metal."]}, "run_times": {"this_property": ["r²SCAN single point with band energies, 5 runs (8 atoms, 10×10×10 k-mesh, spin-polarised): from 15 s (bands at 88 k-points) to 22 s (bands at 568 k-points) on 16 vCPUs (AMD EPYC), summing to 91 s.", "BoltzTraP2, band interpolation and Boltzmann transport, 3 runs (8 atoms, 6 bands): from 4 s (88 irreducible k-points) to 5 s (226 irreducible k-points) on 4 vCPUs (AMD EPYC), summing to 13 s.", "Together these used 25 vCPU-minutes."]}}